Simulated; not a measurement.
{"formula": "Rb2AuF4", "space_group": "P4/mmm", "property": "relaxed structure and formation energy", "method": {"name": "r²SCAN", "program": "dft", "known_error": "On oxides and halides in our tests, it missed measured formation enthalpies by 0.07 eV per atom and volumes by 1% on average. Its competing phases and elements may have used any of our builds. Put on one zero, their energies agreed within 0.13 meV per atom in nine of ten, but about one magnetic run in fifty ended in another state."}, "notes": ["A learned potential took the relaxation's first steps, and DFT finished it. No distortion of lower symmetry was looked for, except any that an order of spins or orbitals brings, so the crystal may be unstable against one.", "The values with spin–orbit coupling rest on a further run, with no atom moved and the spins started along c. All the others leave it out.", "The hull is built from a list of measured and predicted phases of these elements, in the same method. Most of those were relaxed by a learned potential and then loosely by DFT, which in a few left the potential's cell as it was.", "In our tests the cohesive energies of 22 transition metals missed by 0.4 eV per atom on average, and a compound carries its elements' errors in proportion.", "The formation energy is relative to bcc Rb, fcc Au and F₂ molecules.", "Its gap is called direct or indirect in the zone of the magnetic cell, which is twice as large as the crystal's primitive cell and folds its bands.", "r²SCAN can choose the wrong magnetic order, or give one to a crystal that really has none."], "caution": "Some of these results are doubtful; see the notes after them.", "values": {"formation_energy_eV_per_atom": -2.162, "energy_above_hull_meV_per_atom": 49, "cohesive_energy_eV_per_atom": 3.37, "band_gap_eV": 1.42, "gap_is_direct": false, "least_direct_gap_eV": 1.44, "density_g_per_cm3": 4.87, "volume_Å3_per_atom": 21.6, "magnetic_order": "antiferromagnetic", "kind_of_order_is_decided_in_this_method": true, "net_moment_μB_per_formula_unit": 0.0, "formation_energy_with_spin_orbit_eV_per_atom": -2.164, "band_gap_with_spin_orbit_eV": 1.35, "dimensions_of_bonding": 3, "is_polar": false, "nearest_neighbours_Å": {"Au–F": 2.09, "Rb–F": 2.92}, "neighbours": {"Rb": "8 F at 2.92 Å [RbF₈ cube]", "Au": "4 F at 2.09 Å [AuF₄ square]", "F": "1 Au at 2.09 Å and 4 Rb at 2.92 Å"}, "shortest_distances_of_other_pairs_Å": {"Rb–Rb": 3.59, "Au–Au": 3.59, "Rb–Au": 3.71}, "lowest_mixture_of_other_formulas": [{"formula": "RbAuF4", "space_group": "I4/mcm", "share_of_atoms": 0.571, "formation_energy_eV_per_atom": -1.954, "structure_is_from": "the Materials Project"}, {"formula": "RbF", "space_group": "Fm-3m", "share_of_atoms": 0.381, "formation_energy_eV_per_atom": -2.87, "structure_is_from": "the Materials Project"}, {"formula": "Au", "share_of_atoms": 0.048}], "energy_above_that_mixture_meV_per_atom": 49}, "structure": {"cell": {"a": 6.486, "c": 3.595}, "sites": [["Rb", "2e", 0, 0.5, 0.5], ["Au", "1a", 0, 0, 0], ["F", "4j", 0.2278, 0.2278, 0]], "relaxed_in": "r²SCAN", "before_relaxation": {"source": "a calculated one from the Alexandria database", "space_group": "P4/mmm", "cell": {"a": 6.591, "c": 3.716}, "sites": [["Rb", "2e", 0, 0.5, 0.5], ["Au", "1a", 0, 0, 0], ["F", "4j", 0.2277, 0.2277, 0]]}}, "notes_on_the_results": {"notes": ["Another structure of this formula, one built by analogy with a form of Rb₂CuF₄, in space group I4/mmm, lies 60 meV per atom above the crystal.", "Without a U, the gap in r²SCAN of a compound with moments on an open d shell can be several times too narrow."]}, "run_times": {"relaxation_and_ground_state": ["The learned potential PET-MAD, first guess at the structure, which DFT may not use (7 atoms): 8 s on 4 vCPUs (AMD EPYC).", "r²SCAN single point, 17 runs: from 6 s (7 atoms, 54 k-points, light settings) to 30 s (28 atoms, 18 k-points, spin-polarised, light settings) on 4 vCPUs (Intel Xeon), summing to 4.0 min.", "r²SCAN relaxation (7 atoms, 72 k-points, spin-polarised, 5 steps): 14 s on 4 vCPUs (Intel Xeon).", "r²SCAN single point with band energies, 2 runs (14 atoms, 160 k-points, spin-polarised): 10 s (bands at 57 k-points) and 18 s (bands at 37 k-points) on 16 vCPUs.", "r²SCAN single point with band energies (14 atoms, 3×3×3 k-mesh, bands at 10 k-points, spin-polarised): 20 s on 4 vCPUs (Intel Xeon).", "r²SCAN+SOC single point with band energies (14 atoms, 3×3×3 k-mesh, bands at 10 k-points): 19 s on 16 vCPUs (Intel Xeon).", "Together these used 31 vCPU-minutes."]}}